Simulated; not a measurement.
{"material": "amorphous Ti₀.₇Hf₀.₃O₂ on Ge", "family": "amorphous insulators on silicon, germanium and other cubic channels", "design": {"channel": "Ge", "host": "Ti", "guest": "Hf", "share": 0.3, "nitrogen": 0}, "what": "one cell of amorphous Ti₀.₇Hf₀.₃O₂", "formula": "Hf10Ti24O68", "method": "Quenched from the melt with the learned potential PET-MAD, which also gave the vibrations, and relaxed with its cell in r²SCAN (our DFT code). The gap with vibrations is from one snapshot, so its difference from the gap at rest is noisy. A gap is at Γ. It passes over one filled level for every 20 anions, and up to as many empty ones that are spread over fewer than ten atoms. The number of empty levels that are passed over is 0 in r²SCAN, 0 in HSE06, and in dielectric-dependent PBE0 0 at rest and 2 in the snapshot. So those four gaps may not all end on the same level. With no empty level passed over in each, and the same filled ones, the gaps would be 3.46, 4.68, 5.14 and 4.85 eV. Our DFT code is version 0.2.0, and VASP is version 6.6.1, in our patched build r10. PET-MAD gives forces in two ways, as the gradient of its energy and by a quicker direct prediction, which needn't agree with it. This cell was quenched with the gradient, and the glasses in the method's own check against measurements with the direct forces. The optical permittivity is from r²SCAN in VASP.", "check_against_measurements": {"summary": "This method failed its check, against internal photoemission from one group on 12 channels and photoemission from seven groups on silicon. Between channels, a change in the insulator's conduction edge over the channel's valence edge was 0.68 eV off (root mean square), where 0.5 was allowed and predicting no change gives 0.70. A change of insulator was 0.69 eV off for electrons, against 0.64, and 0.87 for holes, against 0.92. Without silica, both were about twice as far off as predicting no change. Against internal photoemission, the conduction edges of insulators other than silica lay 0.5 eV too low on silicon, on average, and 0.5 eV too high on germanium. Barriers for holes were 0.7 eV too high on average, and Al₂O₃'s and HfO₂'s on silicon 0.9 to 2.3 eV too high. Nine of the alloy channels weren't compared, SiGe among them. The channel's gap, which the barrier for electrons subtracts, is unchecked, as are the density, the permittivity and the bonds.", "properties": {}}, "caveats": ["By our own rule, a cell is partly crystallised if its cations' strongest Bragg peak is over half a perfect crystal's. Glassy ones have 0.15 to 0.4 of it, and some lie between.", "The hybrid's gaps of these glasses can miss those of real films by about 2 eV either way. Silica's is 9.9 eV against a measured 8.9 (Afanas'ev and Stesmans, 2000)."], "quench_ps": 13.8, "partly_crystallised": false, "density_g_cm3": 5.104, "optical_permittivity_zz": 4.59, "gap_ev": {"r2scan": 3.462, "hse06": 4.684, "dielectric_dependent_pbe0": 5.137, "dielectric_dependent_pbe0_with_vibrations": 4.973}, "cations": {"Hf": {"anions_around": 6.5, "median_bond_angstrom": 2.114}, "Ti": {"anions_around": 5.083, "median_bond_angstrom": 1.892}}, "largest_force_left_ev_angstrom": 0.057, "structure_from_learned_potential": {"lattice_angstrom": [[10.925, 0.0, 0.0], [0.0, 10.925, 0.0], [0.0, 0.0, 10.925]], "sites_fractional": [["Hf", 0.3235, 0.9637, 0.5052], ["Hf", 0.2693, 0.774, 0.7379], ["O", 0.0837, 0.5853, 0.1811], ["O", 0.9302, 0.7095, 0.5065], ["Ti", 0.619, 0.945, 0.5501], ["O", 0.6405, 0.8045, 0.3129], ["O", 0.6101, 0.604, 0.493], ["Ti", 0.6645, 0.796, 0.0557], ["O", 0.2155, 0.865, 0.1019], ["O", 0.4271, 0.174, 0.7657], ["Hf", 0.1845, 0.3013, 0.1189], ["O", 0.6633, 0.0298, 0.4108], ["O", 0.8067, 0.4531, 0.5955], ["Ti", 0.4061, 0.3663, 0.9651], ["Ti", 0.1272, 0.2169, 0.8037], ["Ti", 0.4527, 0.6726, 0.5215], ["O", 0.0257, 0.9392, 0.2143], ["O", 0.5374, 0.7321, 0.9406], ["O", 0.0733, 0.2433, 0.4215], ["O", 0.8363, 0.4844, 0.0408], ["Hf", 0.765, 0.7017, 0.3991], ["O", 0.0922, 0.8306, 0.624], ["O", 0.515, 0.4776, 0.255], ["O", 0.8631, 0.1421, 0.2304], ["O", 0.1691, 0.0061, 0.4022], ["O", 0.9983, 0.1996, 0.6578], ["O", 0.3457, 0.9161, 0.9149], ["O", 0.2919, 0.7744, 0.537], ["Hf", 0.6712, 0.4727, 0.1555], ["O", 0.3234, 0.4294, 0.0944], ["Ti", 0.8044, 0.5279, 0.7476], ["Ti", 0.1992, 0.9784, 0.2395], ["O", 0.8928, 0.9192, 0.7525], ["Ti", 0.4991, 0.5921, 0.8488], ["Ti", 0.6132, 0.1518, 0.0549], ["O", 0.6019, 0.9702, 0.7193], ["O", 0.8447, 0.375, 0.8114], ["O", 0.7591, 0.159, 0.7265], ["O", 0.3563, 0.5725, 0.427], ["Ti", 0.2106, 0.4946, 0.7991], ["Ti", 0.9289, 0.8641, 0.5936], ["O", 0.1974, 0.1196, 0.1548], ["O", 0.6716, 0.3144, 0.3], ["O", 0.1567, 0.3663, 0.7184], ["Ti", 0.7397, 0.1679, 0.3369], ["O", 0.6508, 0.5642, 0.7783], ["O", 0.7573, 0.5295, 0.3218], ["O", 0.1904, 0.0682, 0.8439], ["O", 0.5344, 0.483, 0.9869], ["O", 0.2342, 0.2954, 0.9366], ["Ti", 0.8965, 0.0093, 0.1249], ["O", 0.3842, 0.4516, 0.8132], ["Ti", 0.9997, 0.5449, 0.0498], ["Ti", 0.3595, 0.52, 0.2582], ["O", 0.6935, 0.3053, 0.0619], ["O", 0.313, 0.3204, 0.5301], ["Ti", 0.4483, 0.017, 0.8105], ["O", 0.3739, 0.9543, 0.3096], ["O", 0.1868, 0.6135, 0.6831], ["Ti", 0.1566, 0.9478, 0.9491], ["O", 0.4397, 0.6678, 0.6888], ["O", 0.9416, 0.0008, 0.5065], ["O", 0.464, 0.0873, 0.5257], ["O", 0.0031, 0.2115, 0.9025], ["O", 0.8919, 0.7347, 0.2733], ["O", 0.6059, 0.0904, 0.2077], ["O", 0.9038, 0.6589, 0.7863], ["Hf", 0.1206, 0.6821, 0.5022], ["Ti", 0.8481, 0.2689, 0.6499], ["Ti", 0.0753, 0.1089, 0.517], ["O", 0.9675, 0.7188, 0.0321], ["O", 0.3667, 0.9282, 0.6898], ["O", 0.7897, 0.2495, 0.4862], ["O", 0.6838, 0.6529, 0.1156], ["O", 0.5167, 0.872, 0.124], ["O", 0.989, 0.9618, 0.9806], ["O", 0.4986, 0.8488, 0.4899], ["O", 0.5578, 0.3346, 0.5668], ["O", 0.1411, 0.7628, 0.3394], ["O", 0.7455, 0.8373, 0.5499], ["Ti", 0.0363, 0.7528, 0.211], ["Hf", 0.6773, 0.4202, 0.4585], ["Hf", 0.867, 0.3035, 0.9857], ["Ti", 0.9354, 0.7923, 0.8829], ["O", 0.7735, 0.9113, 0.1378], ["O", 0.0147, 0.3543, 0.0957], ["O", 0.3205, 0.6652, 0.8917], ["O", 0.0941, 0.5046, 0.4757], ["O", 0.7662, 0.8337, 0.9178], ["O", 0.4674, 0.2239, 0.0263], ["Ti", 0.4326, 0.2346, 0.601], ["Hf", 0.3757, 0.7728, 0.039], ["O", 0.3544, 0.6614, 0.1785], ["O", 0.5834, 0.0299, 0.9336], ["Hf", 0.7491, 0.0099, 0.835], ["O", 0.217, 0.0967, 0.6007], ["Ti", 0.1782, 0.37, 0.4453], ["Ti", 0.5461, 0.9361, 0.2819], ["O", 0.235, 0.3829, 0.2867], ["O", 0.0959, 0.5189, 0.9189], ["O", 0.1204, 0.8155, 0.8552], ["O", 0.7943, 0.1161, 0.9892]]}, "structure_after_r2scan": {"lattice_angstrom": [[10.731, -0.073, -0.314], [-0.073, 10.984, 0.021], [-0.314, 0.021, 11.109]], "sites_fractional": [["Hf", 0.3247, 0.956, 0.4991], ["Hf", 0.2679, 0.7824, 0.7394], ["O", 0.0736, 0.5841, 0.1943], ["O", 0.9297, 0.7141, 0.515], ["Ti", 0.6204, 0.9485, 0.549], ["O", 0.6316, 0.8032, 0.3173], ["O", 0.6119, 0.6034, 0.4981], ["Ti", 0.6657, 0.794, 0.0507], ["O", 0.2294, 0.8826, 0.0907], ["O", 0.4361, 0.1699, 0.7547], ["Hf", 0.1876, 0.3028, 0.126], ["O", 0.6602, 0.0278, 0.4041], ["O", 0.7982, 0.4459, 0.594], ["Ti", 0.4052, 0.3644, 0.9721], ["Ti", 0.1243, 0.2255, 0.8133], ["Ti", 0.4533, 0.671, 0.5307], ["O", 0.0312, 0.9319, 0.2028], ["O", 0.535, 0.7295, 0.9403], ["O", 0.074, 0.246, 0.4157], ["O", 0.8322, 0.4859, 0.0443], ["Hf", 0.7606, 0.7009, 0.4049], ["O", 0.1034, 0.8432, 0.6241], ["O", 0.5258, 0.4796, 0.2741], ["O", 0.8672, 0.1334, 0.2372], ["O", 0.1691, 0.009, 0.3932], ["O", 0.0073, 0.202, 0.6509], ["O", 0.3449, 0.9058, 0.8948], ["O", 0.2919, 0.768, 0.5397], ["Hf", 0.6738, 0.4728, 0.1556], ["O", 0.3355, 0.421, 0.1059], ["Ti", 0.7941, 0.5216, 0.7422], ["Ti", 0.2045, 0.9805, 0.2365], ["O", 0.8932, 0.9113, 0.7508], ["Ti", 0.4947, 0.5879, 0.8521], ["Ti", 0.618, 0.1482, 0.0502], ["O", 0.6102, 0.9692, 0.717], ["O", 0.8412, 0.3768, 0.8111], ["O", 0.7706, 0.155, 0.7268], ["O", 0.3585, 0.5754, 0.4243], ["Ti", 0.2029, 0.5112, 0.8087], ["Ti", 0.934, 0.8716, 0.5946], ["O", 0.1994, 0.1261, 0.1636], ["O", 0.6782, 0.3123, 0.2938], ["O", 0.1442, 0.3772, 0.7374], ["Ti", 0.7424, 0.1647, 0.3353], ["O", 0.6407, 0.5496, 0.7824], ["O", 0.7603, 0.5312, 0.3286], ["O", 0.1842, 0.07, 0.8352], ["O", 0.5367, 0.4831, 0.9986], ["O", 0.2337, 0.2901, 0.9493], ["Ti", 0.8973, 0.0124, 0.1235], ["O", 0.3763, 0.4511, 0.8248], ["Ti", 0.9977, 0.5473, 0.0552], ["Ti", 0.3663, 0.5235, 0.2611], ["O", 0.6953, 0.3035, 0.0624], ["O", 0.3012, 0.3318, 0.5455], ["Ti", 0.4555, 0.0144, 0.8031], ["O", 0.3773, 0.9479, 0.3082], ["O", 0.1745, 0.6215, 0.687], ["Ti", 0.1511, 0.9516, 0.9412], ["O", 0.4366, 0.6643, 0.6955], ["O", 0.9455, 0.0053, 0.5043], ["O", 0.4669, 0.0817, 0.519], ["O", 0.9964, 0.2138, 0.9], ["O", 0.883, 0.7418, 0.2818], ["O", 0.6067, 0.0921, 0.2018], ["O", 0.8966, 0.6506, 0.791], ["Hf", 0.1172, 0.6824, 0.5048], ["Ti", 0.8513, 0.2669, 0.6459], ["Ti", 0.0825, 0.1148, 0.5126], ["O", 0.9658, 0.7191, 0.0367], ["O", 0.3716, 0.9274, 0.6815], ["O", 0.7888, 0.2423, 0.4868], ["O", 0.6843, 0.6553, 0.1221], ["O", 0.5191, 0.8725, 0.1157], ["O", 0.9837, 0.965, 0.974], ["O", 0.4993, 0.8423, 0.5005], ["O", 0.5485, 0.3244, 0.5487], ["O", 0.138, 0.7635, 0.345], ["O", 0.7483, 0.8435, 0.5468], ["Ti", 0.0251, 0.7504, 0.2186], ["Hf", 0.6664, 0.4184, 0.4476], ["Hf", 0.8638, 0.3073, 0.9828], ["Ti", 0.9322, 0.7848, 0.8825], ["O", 0.7713, 0.9151, 0.1356], ["O", 0.0152, 0.3539, 0.0948], ["O", 0.3145, 0.6618, 0.8904], ["O", 0.0896, 0.5079, 0.4724], ["O", 0.7664, 0.8316, 0.9167], ["O", 0.4699, 0.2163, 0.0107], ["Ti", 0.4237, 0.2251, 0.5929], ["Hf", 0.373, 0.7735, 0.0344], ["O", 0.3573, 0.6588, 0.1708], ["O", 0.5923, 0.025, 0.9281], ["Hf", 0.7606, 0.0093, 0.8369], ["O", 0.2361, 0.1003, 0.5855], ["Ti", 0.1772, 0.3779, 0.4407], ["Ti", 0.5493, 0.9366, 0.2737], ["O", 0.2395, 0.3885, 0.2893], ["O", 0.0996, 0.5247, 0.9335], ["O", 0.1137, 0.814, 0.8558], ["O", 0.7989, 0.1197, 0.9926]]}, "run_times": ["r²SCAN and HSE06 on the channel's crystal in our DFT code (8 atoms): 44 s on 16 vCPUs (Intel Xeon).", "melt and quench of the insulator on the channel with PET-MAD, 10 runs (233 atoms): 431 to 1,116 s each on 16 vCPUs (AMD EPYC, Intel Xeon).", "r²SCAN relaxation of the stack in our DFT code, 10 runs (233 atoms): 306 to 516 s each on 16 vCPUs (AMD EPYC, Intel Xeon).", "melt, quench and vibrations of the glass with PET-MAD, on its energy's gradient, 6 runs (102 atoms): 4,078 to 4,319 s each on 4 vCPUs (AMD EPYC).", "r²SCAN relaxation of the glass in our DFT code, 6 runs (102 atoms): 180 to 432 s each on 16 vCPUs (AMD EPYC).", "levels of the glass in our DFT code, once with HSE06 and twice with dielectric-dependent PBE0, 6 runs (102 atoms): 377 to 1,117 s each on 16 vCPUs (AMD EPYC, Intel Xeon)."]}